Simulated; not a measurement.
{"formula": "Hf3Pd4Sb4", "space_group": "I-42m", "property": "spin–orbit splittings at the band edges", "method": {"name": "r²SCAN with spin–orbit coupling", "program": "dft", "known_error": "In our tests on 11 semiconductors with no atom heavier than tellurium, r²SCAN's split-off energies were typically 5% under the measured ones (in Carrier and Wei, arXiv:cond-mat/0403409), while its gaps are usually too narrow, and its spin splittings have had only one test against measurement (Sakano et al., arXiv:1205.3005)."}, "notes": ["The bands, and so the gap, were made self-consistent with spin–orbit coupling, with no atom moved.", "Coordinates of k are in the reciprocal axes of the conventional cell."], "caution": "The crystal's structure or ground state is in some doubt; see the notes after the results.", "structure": {"cell": {"a": 6.326, "c": 12.442}, "sites": [["Hf", "2a", 0, 0, 0], ["Hf", "4d", 0, 0.5, 0.25], ["Pd", "8i", 0.2393, 0.2393, 0.1292], ["Sb", "4c", 0, 0.5, 0], ["Sb", "4e", 0, 0, 0.2608]], "relaxed_in": "r²SCAN", "starting_structure": "a calculated one from the Open Quantum Materials Database"}, "values": {"r²SCAN_gap_without_the_coupling_eV": 0.67, "r²SCAN_gap_with_the_coupling_eV": 0.67, "valence_top_at": "near k = (0.04, 0.04, 0)", "conduction_bottom_at": "zone-boundary point k = (0, 0, 1)", "valence_spin_splitting_meV": 27, "valence_spin_splitting_coefficient_α_eV_Å": 0.22, "conduction_spin_splitting_meV": 0, "conduction_spin_splitting_coefficient_α_eV_Å": 0.25}, "ground_state": {"method": "r²SCAN", "program": "dft", "energy_above_hull_meV_per_atom": 0, "magnetic_order": "none"}, "notes_on_the_results": {"notes": ["Without the coupling, the valence edge at Γ has three levels within 106 meV. With it, the second pair of levels there lies 18 meV lower than the first, and the third 123 meV lower. The closest fit to one threefold level has a split-off energy of 34 meV. That doesn't count as a value, since unrelated levels can fit so small an energy by chance.", "Without the coupling, the conduction edge isn't a threefold level that lies clear of the other bands, so it gets no split-off energy.", "Spins at the valence edge: the band's two branches lie 27 meV apart. The edge lies 0.059 Å⁻¹ from Γ, where time reversal makes them meet, and 3.1 meV higher than the band there. Near Γ they part by 2αk, with a linear coefficient α of 0.22 eV Å across [0 0 1] and next to nothing along it. The two branches carry next to no spin.", "Spins at the conduction edge: the band's two branches lie within 1 meV of each other. Near the zone-boundary point k = (0, 0, 1) they part by 2αk, with a linear coefficient α of 0.25 eV Å across [0 0 1] and next to nothing along it. The spins turn the opposite way to k as k goes round the point, in Dresselhaus's pattern. Their component along any one axis makes up at most 50% of their squared length, with each direction of k weighted by its splitting squared. Rashba's pattern makes up 0% of the spins' squared length, with the same weights.", "The remaining notes are on the crystal's structure and ground state.", "Without spin–orbit coupling, a narrow gap in r²SCAN of a compound of Sb, Te, Hg or Tl can be too wide as well as too narrow."]}, "run_times": {"this_property": ["r²SCAN+SOC single point with band energies (11 atoms, 75 k-points, with a search for the band edges over many further k-points): 61 s on 16 vCPUs (AMD EPYC)."]}}